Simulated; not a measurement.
{"formula": "Zr2FeAl3", "space_group": "P6_3/mmc", "property": "magnetic ground state among collinear orders", "method": {"name": "r²SCAN", "program": "dft", "known_error": "On metals of V to Ni other than oxides and halides in our tests, it told rightly whether a magnet has a net moment or is an antiferromagnet in 82 of 96, made strong magnets' net moments 14% too large on average, and gave moments to 13 of 22 that have no magnetic order. Its competing phases and elements may have used any of our builds. Put on one zero, their energies agreed within 0.13 meV per atom in nine of ten, but about one magnetic run in fifty ended in another state."}, "notes": ["The moments are spins alone, and a site's is that within a sphere whose radius is about 0.4 of its atom's shortest bond.", "Plain r²SCAN's moments in the antiferromagnetic metals that we tested were about right where the measured ones are large, but 1 to 2 μB too high where those are about 2 μB or less. Plain r²SCAN also gives moments, small or large, to many metals that have no magnetic order."], "caution": "Some of these results are doubtful; see the notes after them.", "values": {"magnetic_order": "antiferromagnetic", "kind_of_order_is_decided_in_this_method": true, "net_moment_μB_per_formula_unit": 0.0, "site_moments_μB": {"Zr": [0.08, -0.08], "Fe": [2.65, -2.65]}, "list_of_orders": [{"order": "the ground state's order (spins opposed in all of the Fe–Fe pairs at 4.24 Å and 2/3 at 5.26 Å)", "energy_meV_per_magnetic_atom": -112}, {"order": "spins opposed in half of the Fe–Fe pairs at 4.24 Å and 2/3 at 5.26 Å", "energy_meV_per_magnetic_atom": -85}, {"order": "spins opposed in all of the Fe–Fe pairs at 4.24 Å and none at 5.26 Å", "energy_meV_per_magnetic_atom": -67}, {"order": "spins opposed in none of the Fe–Fe pairs at 4.24 Å and 2/3 at 5.26 Å", "energy_meV_per_magnetic_atom": -57}, {"order": "parallel spins", "energy_meV_per_magnetic_atom": 0}]}, "structure": {"cell": {"a": 5.266, "c": 8.487}, "sites": [["Zr", "4f", "1/3", "2/3", 0.0596], ["Fe", "2a", 0, 0, 0], ["Al", "6h", 0.8331, 0.6662, 0.25]], "relaxed_in": "r²SCAN", "starting_structure": "a calculated one from the Alexandria database"}, "ground_state": {"method": "r²SCAN", "program": "dft", "energy_above_hull_meV_per_atom": 0}, "notes_on_the_results": {"notes": ["By their coarse meshes of k-points, the list's energies can be several meV off.", "Spins are opposed in all of the Fe–Fe pairs at 4.24 Å and in 2/3 at 5.27 Å. The spins form alternating (102) layers, 3.1 Å apart.", "This is the lowest state found from 12 collinear starts. The list's distances and energies, per Fe, are from rougher runs with fewer k-points, on the structure relaxed from parallel spins. With the two compared states relaxed and with the full k-points, this state lies 115 meV per Fe below parallel spins. The list leaves out further states, from −22 up.", "By our own fit to the orders' energies, the couplings compete. So a non-collinear order, which this search leaves out, is likely to be lower."]}}